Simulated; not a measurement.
{"formula": "Ir4Ge5", "space_group": "P2_1/m", "property": "plasma frequency and Fermi velocity", "method": {"name": "r²SCAN", "program": "The DFT code and BoltzTraP2 26.3.1", "known_error": "In our tests on 28 metals, its plasma frequencies missed the measured ones by 13% in the median and were mostly too high, most of all in the magnets Fe and FeSn, at 1.7 and 2.6 times the measured."}, "notes": ["BoltzTraP2 interpolated the bands from 514 irreducible k-points. The sums over the Fermi surface are at 300 K, without spin–orbit coupling. The plasma frequency is Drude's, unscreened. All electrons are taken to have one mean free path λ, which isn't calculated. Correlations that make electrons heavier are left out."], "caution": "The crystal's structure or ground state is in some doubt; see the notes after the results.", "values": {"plasma_frequency_eV": 3.27, "rms_fermi_velocity_1e5_m_per_s": 6.38, "resistivity_times_mean_free_path_1e-16_ohm_m2": 30.8, "lowest_plasma_frequency_eV": 1.92, "highest_plasma_frequency_eV": 4.66, "resistivity_times_mean_free_path_along_best_axis_1e-16_ohm_m2": 15.6, "resistivity_times_mean_free_path_along_worst_axis_1e-16_ohm_m2": 80.5}, "structure": {"cell": {"a": 6.077, "b": 3.755, "c": 12.753, "beta": 100.44}, "sites": [["Ir", "2e", 0.1066, 0.25, 0.2743], ["Ir", "2e", 0.214, 0.25, 0.05], ["Ir", "2e", 0.2852, 0.25, 0.7298], ["Ir", "2e", 0.2989, 0.25, 0.5017], ["Ge", "2e", 0.0204, 0.25, 0.8592], ["Ge", "2e", 0.4723, 0.25, 0.2271], ["Ge", "2e", 0.4966, 0.25, 0.9221], ["Ge", "2e", 0.6504, 0.25, 0.6307], ["Ge", "2e", 0.8849, 0.25, 0.4199]], "relaxed_in": "r²SCAN", "starting_structure": "a guess, made by putting other elements into another crystal's structure, and relaxing or resizing it with learned potentials"}, "ground_state": {"method": "r²SCAN", "program": "dft", "energy_above_hull_meV_per_atom": 53, "magnetic_order": "none"}, "notes_on_the_results": {"notes": ["The plasma frequency is 4.66 eV along b, 2.61 at 5° from a and 1.92 at 5° from the normal to the ab plane, with a root mean square of 3.27. On their own k-mesh, these sums have 0.16 states per eV and atom at the Fermi level.", "The resistivity times λ is 15.6 × 10⁻¹⁶ Ω m² along b, 47.6 at 4° from the normal to the bc plane and 80.5 at 4° from c, with a harmonic mean of 30.8.", "The remaining notes are on the crystal's structure and ground state.", "The crystal lies 53 meV per atom above another structure of this formula, one from the Materials Project in space group P-4c2."]}, "run_times": {"this_property": ["r²SCAN single point with band energies, 5 runs (18 atoms, 168 k-points): from 19 s (bands at 77 k-points) to 64 s (bands at 514 k-points) on 16 vCPUs (AMD EPYC), summing to 3.8 min.", "BoltzTraP2, band interpolation and Boltzmann transport, 3 runs (18 atoms, 6 bands): from 4 s (77 irreducible k-points) to 5 s (514 irreducible k-points) on 4 vCPUs (Intel Xeon), summing to 13 s.", "Together these used 61 vCPU-minutes."]}}